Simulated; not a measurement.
{"formula": "AgV3O8", "space_group": "P2_1/m", "property": "surface energy and band edges", "of": {"face": "(0 0 1)", "terminations": ["O, with V at 1.00 Å beneath it as cut", "Ag, with O at 0.10 Å beneath it as cut"]}, "method": {"name": "r²SCAN on a slab, with HSE06 for the band edges that are marked so", "program": "dft", "known_error": "In our tests on ten faces, ionisation energies were on average 0.4 eV off in HSE06 and 0.8 in r²SCAN, and up to 1.1 and 1.7 too low (MgO), and seven faces' affinities 0.3 and 0.4 eV off on average, and up to 0.9 and 1.2; the surface energy is untested."}, "notes": ["The cut breaks 11.6 Ag–O (2.34 to 2.40 Å) and 3.9 V–O (2.02 Å) bonds per nm², for the two new faces together.", "The slab's two sides differ, so its energy and stress are their means, and any pair of numbers is in the order of the terminations.", "The slab is bare and stoichiometric. A learned potential (PET-OMat) chose its cut and starting positions, from which r²SCAN relaxed it, with its middle held. A reconstruction may have been missed.", "The remaining notes are on the crystal's structure and ground state.", "r²SCAN puts Cu's and Ag's filled d levels too high, so such a compound's gap is typically 0.8 to 1.5 eV too narrow, and can close."], "caution": "Some of these results are doubtful; see the notes after them.", "structure": {"cell": {"a": 7.245, "b": 3.559, "c": 12.131, "beta": 107.24}, "sites": [["Ag", "2e", 0.1879, 0.25, 0.184], ["V", "2e", 0.6839, 0.25, 0.042], ["V", "2e", 0.7395, 0.25, 0.3078], ["V", "2e", 0.8819, 0.25, 0.5766], ["O", "2e", 0.0456, 0.25, 0.4293], ["O", "2e", 0.1772, 0.25, 0.6742], ["O", "2e", 0.3983, 0.25, 0.9592], ["O", "2e", 0.524, 0.25, 0.2218], ["O", "2e", 0.6914, 0.25, 0.4484], ["O", "2e", 0.7823, 0.25, 0.6794], ["O", "2e", 0.8024, 0.25, 0.9473], ["O", "2e", 0.855, 0.25, 0.1752]], "relaxed_in": "r²SCAN", "starting_structure": "a calculated one from the Materials Project", "slab": {"atoms": 48, "thickness_A": 23.2, "surface_cell": {"a": 3.56, "b": 7.25, "gamma": 90.0}}}, "values": {"mean_surface_energy_J_per_m2": 0.54, "ionisation_energy_eV": [7.75, 6.41], "electron_affinity_eV": [6.81, 5.47], "ionisation_energy_hse06_eV": [8.46, 7.17], "electron_affinity_hse06_eV": [6.38, 5.09], "mean_tensile_surface_stress_averaged_over_directions_N_per_m": -0.4, "outer_atoms_move_out_from_slab_middle_A": [{"O": 0.08}, {"Ag": -0.47}]}, "ground_state": {"method": "r²SCAN", "program": "dft", "energy_above_hull_meV_per_atom": 0, "magnetic_order": "none"}, "notes_on_the_results": {"notes": ["The surface stress isn't converged with thickness: a thinner slab gives 0.1 N/m.", "Another cut of this face, which the learned potential puts about as low or lower, wasn't calculated to the end or failed a check."]}, "run_times": {"this_property": ["The learned potential PET-OMat, first guess at the structure, which DFT may not use (24 atoms): 10 s on 4 vCPUs (Intel Xeon).", "The learned potential PET-OMat, screening and relaxations of candidate slabs, 4 runs: from 2.0 min (at most 128 atoms, 1 face) to 12 min (at most 128 atoms, 15 faces) on 16 vCPUs, summing to 24 min.", "r²SCAN relaxation in a fixed cell, 9 runs (cell with vacuum): from 20 s (48 atoms, 14 k-points, 6 steps) to 2.1 min (48 atoms, 28 k-points, 8 steps) on 16 vCPUs, summing to 8.2 min.", "r²SCAN single point, 19 runs: from 8 s (24 atoms, 96 k-points) to 4.6 min (96 atoms, 64 k-points, cell with vacuum) on 16 vCPUs, summing to 19 min.", "r²SCAN single point, 2 runs (24 atoms, cell with vacuum): 39 s (15 k-points) and 79 s (32 k-points) on 4 vCPUs (Intel Xeon).", "r²SCAN single point with band energies, 4 runs (cell with vacuum): from 40 s (48 atoms, 32 k-points, bands at 28 k-points) to 2.5 min (72 atoms, 24 k-points, bands at 23 k-points) on 16 vCPUs, summing to 4.8 min.", "r²SCAN single point with band energies, 2 runs (24 atoms, bands at 1 k-point): 36 s (60 k-points) and 37 s (70 k-points) on 4 vCPUs (Intel Xeon).", "HSE06 single point with band energies (24 atoms, 70 k-points, bands at 6 k-points): 39 s on 16 vCPUs (AMD EPYC).", "HSE06 single point, 4 runs (cell with vacuum): from 46 s (24 atoms, 15 k-points) to 2.6 min (48 atoms, 10 k-points) on 16 vCPUs, summing to 6.9 min.", "Together these used 17 vCPU-hours.", "These runs were for 6 cuts of its faces together."]}}